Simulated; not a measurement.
{"fragment": "Ta(NH)Cl2", "formula": "TaHNCl2", "face": "ε-TaN(10-11)", "about": "Part of a network of reactions for the thermal atomic layer deposition of TaN on itself. The slab was cut from the crystal at rev-vdW-DF2's lattice (a = 5.210, c = 2.913 Å), and is 9.2 Å thick, with its lowest 58% of atoms held and N outermost. In rev-vdW-DF2 it had the lowest surface energy of 12 endings with the film's own formula, of 4 low-index faces that aren't polar, each in its smallest cell. In rev-vdW-DF2's tests of this slab with Cl, CO and an adatom, a finer k-mesh than the energies' moved an energy of adsorption by up to 0.02 eV (0.7%), a wider cell (where the site was the same) by 0.006 eV (0.3%), and more held layers by 0.03 eV (1.1%), where the percentages are of those energies' mean size. Vibrations are taken on a rigid slab, so by the reduced mass the stretch of a bond to one of its N, other than H's, can be a quarter or more too low. The film is taken to be this form of the crystal, though it may grow in another, or be amorphous.", "method": "Plane-wave PAW DFT. rev-vdW-DF2 made the structures and vibrations, from starts that learned potentials proposed, and r²SCAN+rVV10, optB88-vdW and RPBE are single points on those structures. optB88-vdW is close kin to rev-vdW-DF2, so their agreement shows little, and RPBE has no dispersion, so it binds large fragments too weakly. A star marks what is adsorbed. Each fragment is alone in its cell on a clean face, where a film that grows is crowded and rough. Energies are electronic, with no zero-point energy unless they say so. The slab is Ta48N48, with its lowest 56 atoms held, in a cell of 1.12 nm² by 25 Å, with a dipole correction. Its k-mesh is 2×2 shifted for structures and 3×3 shifted for energies, which are extrapolated from a Gaussian smearing of 0.2 eV. Each energy had a search for lower electronic states. rev-vdW-DF2's also tested for a magnet, and the other methods have spin only where it found one. Free molecules and solids were relaxed in rev-vdW-DF2 too, in cells and meshes of their own, and each method has one cutoff for them and the slab. Atoms count as bonded within 1.22 times the sum of their covalent radii plus 0.1 Å, and hollows of different stacking aren't told apart. Wavenumbers are with the slab held still, so by the reduced mass the stretch of a bond to one of its atoms is too low, by up to about half where that atom is much the lighter.", "search": "The learned potential PET-MAD relaxed 112 starts, which were made by docking it at random sites. It then tried 64 changes to the lowest. Another learned potential relaxed 144 more starts. DFT relaxed 5 of the proposed structures.", "known_errors": ["Against 9 binding energies of H, O and small molecules on Ru, Rh and Ir, derived from measurements, the mean absolute error was 0.33 eV (29% of the mean size) in rev-vdW-DF2, 0.49 (43%) in r²SCAN+rVV10, 0.33 (29%) in optB88-vdW and 0.29 (25%) in RPBE. In rev-vdW-DF2, all of them were too strong. RPBE's error is mostly that of NH₃ and two alkanes, which it binds too weakly or not at all. In rev-vdW-DF2, 7 differences between them of over 0.2 eV (0.61 on average) were 25% off, and 100% had the right sign. So rev-vdW-DF2 missed our pass mark (0.2 eV and 25%, with differences under 50% off and 85% right in sign). Trends between faces are barely tested. No measured case had a halogen, a precursor or a large ligand, or was on Mo or a compound.", "In all 26 whole reactions that were checked against tabulated enthalpies (of metal halides, carbonyls and RuO₄), all four methods put the way from the gaseous precursor to the film too far uphill, by a mean 1.6 to 1.9 eV a molecule (47% to 57% of the mean size). Their spread doesn't show this error, and how it's shared among the steps is unknown.", "A random 75 early fragments were searched again, about three times as hard and from another seed. In rev-vdW-DF2 that found a state over 0.1 eV lower (3% of a mean formation energy) in 6 of them, by at most 0.8 eV. The larger ones among them had had about 50 to 65 starts on PET-MAD, where later ones have 112."], "first_starts_that_became_something_else_on_PET-MAD": {"Ta(NH)Cl* + Cl*": 13}, "formation_energy_eV": {"reaction": "Ta(solid) + 2 HCl(g) + NH3(g) → Ta(NH)Cl2* + 2 H2(g)", "rev-vdW-DF2": -5.67, "r²SCAN+rVV10": -6.05, "optB88-vdW": -5.97, "RPBE": -4.47, "range": "1.58 eV, 29% of their mean size (0.38 eV without RPBE)", "signs": "agree"}, "in_rev-vdW-DF2": {"bonded": "Ta to 1 N and 4 Ta; Cl to 1 Ta; N to 2 Ta", "bonds_to_the_slab_Å": {"Ta1–N(s)": [2.11], "Ta1–Ta(s)": [2.75, 3.04, 3.31, 3.4], "Cl2–Ta(s)": [2.56], "N4–Ta(s)": [2.18, 2.36]}, "own_bonds_Å": {"Ta1–Cl2": 2.44, "Ta1–Cl3": 2.31, "Ta1–N4": 2.03, "N4–H5": 1.03}, "bader_charge_e": -0.6, "bader_charges_e": {"Ta1": 1.68, "Cl2": -0.62, "Cl3": -0.58, "N4": -1.45, "H5": 0.37}, "work_function_eV": {"clean": 4.28, "with_it": 4.19}, "d_band_centre_of_the_bonded_atoms_when_clean_eV": 0.9, "largest_move_of_a_slab_atom_Å": 0.17, "wavenumbers_cm-1": "56 63 83 99 126 159 191 263 294 356 459 539 707 797 3295", "poses_and_their_eV_above_it_on_the_structures_mesh": [["Ta to 1 N and 4 Ta; Cl to 1 Ta; N to 2 Ta", 0.0], ["Ta to 2 N and 4 Ta; Cl to 1 Ta; N to 2 Ta", 0.29], ["Ta to 1 N and 2 Ta; Cl to 1 Ta; N to 1 Ta", 0.55], ["Ta to 2 N and 4 Ta; Cl to 2 Ta; N to 2 Ta", 0.57]], "structure_Å": "Ta1 0.00 0.00 1.32; Cl2 -1.22 -2.01 1.95; Cl3 1.69 1.02 2.52; N4 -1.46 1.34 0.92; H5 -2.11 1.68 1.65; Ta(s) 0.76 0.23 -1.31; Ta(s) -2.67 0.24 -0.77; Ta(s) -0.58 -2.35 -0.51; Ta(s) -0.54 2.72 -0.49; N(s) 1.14 -1.32 0.14"}, "doubts": ["Some of these results are doubtful; see the notes after them."], "notes_on_the_results": {"doubts": ["In DFT 1 of its 5 starts didn't stay whole, and the lowest of those became Ta(NH)Cl* + Cl*, so this minimum may be a high and short-lived one, whose energy is no guide to how strongly the face binds it."]}, "run_times": ["a search for a fragment's poses with the learned potential PET-MAD (101 atoms): 593 s on 16 vCPUs (AMD EPYC).", "relaxations with a learned potential, and not DFT (101 atoms): 16 s on one shared H100.", "rev-vdW-DF2 relaxation of a slab, 6 runs (96 to 101 atoms): 72 to 592 s each on 16 vCPUs (AMD EPYC, Intel Xeon).", "rev-vdW-DF2 single point on a slab, with a search for lower electronic states, 3 runs (96 to 101 atoms): 51 to 1,028 s each on 16 vCPUs (Intel Xeon).", "r²SCAN+rVV10 single point on a slab, with a search for lower electronic states, 2 runs (96 to 101 atoms): 281 to 514 s each on 16 vCPUs (AMD EPYC, Intel Xeon).", "optB88-vdW single point on a slab, with a search for lower electronic states, 2 runs (96 to 101 atoms): 78 to 95 s each on 16 vCPUs (AMD EPYC).", "RPBE single point on a slab, with a search for lower electronic states, 2 runs (96 to 101 atoms): 97 to 153 s each on 16 vCPUs (AMD EPYC, Intel Xeon).", "rev-vdW-DF2 force constants of an adsorbate by finite differences in the DFT code (101 atoms): 716 s on 16 vCPUs (AMD EPYC)."]}